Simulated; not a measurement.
{"formula": "Tl4CrI6", "space_group": "P4/mnc", "property": "refractive index and optical absorption", "method": {"name": "r²SCAN+U+rVV10 by independent particles, moved to HSE06's gap, without excitons, local fields, phonons or spin–orbit coupling", "program": "dft", "known_error": "We have no test on magnets, and in our tests on 54 other crystals with direct gaps over 1.2 eV, it missed the refractive index measured below the gap by 3% on average."}, "notes": ["Spin–orbit coupling, which is left out, narrows the band gap by an estimated 0.05 eV, and may move the onsets by as much.", "The onsets share the error of HSE06's gap. In our tests on 44 magnetic insulators of 3d metals, HSE06 missed the measured gap, mostly an edge of absorption, by 0.7 eV on average, and was usually too wide.", "The remaining notes are on the crystal's structure and ground state.", "A measured crystal that otherwise matches it is reported with a distortion to a lower symmetry, which the calculated one lacks.", "In our tests on five chlorides and bromides, the gap in r²SCAN with a U was up to 1.5 eV too narrow.", "r²SCAN+U+rVV10 can choose the wrong magnetic order, or give one to a crystal that really has none."], "caution": "Some of these results are doubtful; see the notes after them.", "structure": {"cell": {"a": 9.053, "c": 9.65}, "sites": [["Tl", "8g", 0.1427, 0.6427, 0.25], ["Cr", "2a", 0, 0, 0], ["I", "4e", 0, 0, 0.2839], ["I", "8h", 0.142, 0.3033, 0]], "relaxed_in": "r²SCAN+U+rVV10 (U = 1 eV on Cr)", "starting_structure": "a calculated one from the Materials Project"}, "values": {"refractive_index_at_long_wavelengths": 2.35, "electronic_permittivity": 5.54, "refractive_index_at_589_nm": 2.49, "refractive_index_at_589_nm_by_polarisation": {"across c": 2.49, "along c": 2.48}, "birefringence_at_long_wavelengths": 0.001, "birefringence_at_589_nm": 0.005, "abbe_number": null, "onset_of_direct_absorption_at_1_per_μm_eV": 3.16, "onset_above_band_gap_eV": 1.16, "onset_of_direct_absorption_at_10_per_μm_eV": 3.91, "direct_absorption_at_589_nm_per_μm": 0.03, "efficiency_of_an_ideal_solar_cell_0.5_μm_thick_by_direct_absorption_percent": 5.8}, "ground_state": {"method": "r²SCAN+U+rVV10", "program": "dft", "energy_above_hull_meV_per_atom": 0, "magnetic_order": "ferromagnetic", "kind_of_order_is_decided_in_this_method": false}, "notes_on_the_results": {"notes": ["Every transition is moved up by 1.24 eV, which makes the least direct gap 2.04 eV, as in HSE06. The band gap in HSE06 is 2.00 eV, and without phonons nothing is absorbed between the two.", "The transition across r²SCAN+U+rVV10's least direct gap, at Γ, is forbidden or nearly so: its Kane energy 2|p|²/m is under 0.01 eV. The first transition at that point whose mean Kane energy is 1 eV or more lies 1.80 eV higher.", "Direct absorption that is under 1 per μm, but can still matter in a thick piece, begins at the least direct gap of 2.04 eV.", "Some polarisation reaches 1 per μm at 2.37 eV, but from 2.50 to 3.13 eV none does, and only at 3.21 eV do they all. By axis, it is first reached at 3.14 eV across c and 2.37 eV along c. In between, the strongest absorption falls back to 0.00 per μm, at 2.71 eV.", "Up to 9 eV, the mean ε₂, smoothed by 0.1 eV, has peaks of 0.14 at 2.4 eV and 12 at 5.6 eV.", "Light of 589 nm lies above the direct gap, so the index there is the real part of a complex one, which we haven't tested and which can change fast with the wavelength. The mean index rises by 0.0735 from 656 to 486 nm, for an Abbe number of 20.2, which doesn't count, since the crystal absorbs at or near those wavelengths.", "Sunlight (AM1.5G) offers 14.5 mA/cm² above the band gap of 2.00 eV, of which a film 500 nm thick on a mirror, with no reflection at its front, absorbs 3.8. With only the radiative loss of a perfect absorber with that gap, a film's efficiency would be 5.8%. That is as uncertain as the absorption near the edge.", "The shift exceeds the gap that it corrects, so the strength of the absorption near the edge is uncertain. Where that absorption is strong, the index is uncertain too, even at long wavelengths. In a magnet one shift for all transitions is crude, and those within an ion's own shell, which colour many such crystals, are missing. If p, d or f levels of Tl and I form a band edge, spin–orbit coupling mixes them, which can brighten a weak or forbidden transition, though not one that parity forbids, and can shrink the spread between polarisations.", "A weaker band lies below the main absorption, and the onset at 1 per μm may be either's.", "The remaining notes are on the crystal's structure and ground state.", "The magnetic order is undecided, since the lowest states are too close to rank with confidence. The spins lie 8.0 Å or more apart and hardly couple, so they would be paramagnetic at all but the lowest temperatures.", "The gap depends on the order: in r²SCAN+U+rVV10 and on the same k-points, another state, with opposed spins and no net moment, has a gap that is 0.09 eV wider.", "The ground state's band edges weren't searched for again with spin–orbit coupling, so its gap with that may be too wide."]}, "run_times": {"this_property": ["HSE06 single point with band energies (22 atoms, 8 k-points, bands at 5 k-points, spin-polarised): 93 s on 32 vCPUs (Intel Xeon).", "r²SCAN+U+rVV10 single point with independent-particle optics (22 atoms, 48 k-points, 316 bands, k·p interpolation between the k-points, spin-polarised): 1.8 min on 16 vCPUs (AMD EPYC).", "r²SCAN+U+rVV10 single point with independent-particle optics (22 atoms, 48 k-points, 1 k-point for the optics, 47 empty bands, spin-polarised): 53 s on 16 vCPUs (AMD EPYC).", "Together these used 93 vCPU-minutes."]}}